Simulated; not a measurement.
{"formula": "Sr3Mo2N6", "space_group": "Imm2", "property": "second-order optical susceptibility", "method": {"name": "r²SCAN perturbation theory to third order, for the electrons at low frequency with the ions held", "program": "The DFT code, with our own scripts for the figures over directions", "known_error": "In our tests on CdTe, ZnGeP₂, GaAs and ZnO, whose gaps in r²SCAN are under 1.5 eV, the largest entries were 1.2, 1.2, 1.35 and 3.2 times those measured with infrared light (ZnO's by Zu et al., arXiv:2304.14532), and a smaller entry was far rougher."}, "notes": ["The response has local fields but no excitons, and keeps r²SCAN's own gap, which is about 1.4 eV on its k-mesh, though a mesh can miss the band edges.", "d is half of χ⁽²⁾, in Voigt's notation with x, y and z along a, b and c. Symmetry, and Kleinman's at low frequency, gives the entries that aren't listed, and all change sign in the inverted crystal.", "A powder's d is Kurtz and Perry's root mean square over orientations, which ignores phase matching. The largest d is a size, without its sign.", "Miller's ratio is the powder's d over the cube of the mean linear susceptibility.", "The remaining notes are on the crystal's structure and ground state.", "The gap in r²SCAN is typically 20 to 30% too narrow, by our tests."], "caution": "The crystal's structure or ground state is in some doubt; see the notes after the results.", "values": {"powder_d_pm_per_V": 23.2, "largest_d_with_pump_and_harmonic_polarised_alike_pm_per_V": 40.7, "light_polarised_for_that_d": "at θ = 54° from z and φ = 0° from x", "d_pm_per_V": {"d31": -34.7, "d32": -3.24, "d33": -3.05}, "refractive_indices_for_light_polarised": {"along a": 2.83, "along b": 2.306, "along c": 2.421}, "miller_ratio_pm_per_V": 0.148}, "structure": {"cell": {"a": 3.575, "b": 20.623, "c": 4.77}, "sites": [["Sr", "2a", 0, 0, 0], ["Sr", "4d", 0, 0.1836, 0.0738], ["Mo", "4d", 0, 0.3939, 0.0537], ["N", "4d", 0, 0.0765, 0.439], ["N", "4d", 0, 0.3074, 0.9941], ["N", "4d", 0, 0.4054, 0.4257]], "relaxed_in": "r²SCAN", "starting_structure": "a guess, made by putting other elements into another crystal's structure, and relaxing or resizing it with learned potentials"}, "ground_state": {"method": "r²SCAN", "program": "dft", "energy_above_hull_meV_per_atom": 0, "magnetic_order": "none"}, "notes_on_the_results": {"notes": ["The remaining notes are on the crystal's structure and ground state.", "The crystal's relaxation moved far from the starting structure.", "The crystal's relaxation began in space group C2 with 11 atoms in the primitive cell, and ended within 0.03 Å of the higher symmetry of space group Imm2."]}, "run_times": {"this_property": ["r²SCAN DFPT Raman tensors and χ⁽²⁾ with their ground state (11 atoms, 64 k-points, 432-point k-mesh for the density and further k-points of its own for the field's response): 3.1 min on 16 vCPUs (AMD EPYC)."]}}